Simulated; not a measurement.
{"material": "amorphous Ta₀.₆Ge₀.₄O₂.₃ on 4H-SiC", "family": "amorphous insulators on GaN and silicon carbide", "design": {"channel": "4H-SiC", "host": "Ta", "guest": "Ge", "share": 0.4, "nitrogen": 0}, "what": "one cell of amorphous Ta₀.₆Ge₀.₄O₂.₃", "formula": "Ta18Ge12O69", "method": "Quenched from the melt with the learned potential PET-MAD, which also gave the vibrations, and relaxed with its cell in r²SCAN (our DFT code). The gap with vibrations is from one snapshot, so its difference from the gap at rest is noisy. A gap is at Γ. It passes over one filled level for every 20 anions, and up to as many empty ones that are spread over fewer than ten atoms. The optical permittivity is from r²SCAN in VASP.", "check_against_measurements": {"summary": "Barriers for holes were compared with 18 photoemission values from three groups, mostly of simple oxides on GaN. A change of insulator within one group's values was 0.63 eV off, against 1.03 eV for predicting no change, but among the metal oxides alone it was hardly better than predicting no change. Barriers for electrons failed the same check (1.6 eV off, no better than no change), and oxynitrides, the interface's own dipole and the other properties are unchecked.", "properties": {"barrier for holes": {"bar": "missed, with an error in a change of 0.63 eV, where 0.5 was allowed and predicting no change gives 1.03", "least_change_taken_as_resolved": "0.65 eV"}}, "failed": {"barrier for electrons": "an error in a change of 1.63 eV, against a bar of 0.50 and 1.60 for predicting no change"}}, "known_limit": "Against 12 measured cases on GaN and SiC, ten of this method's conduction edges were within about 0.8 eV, as often high as low. MgO's was about 3 eV too low, and that of an oxide of Al and Ti 1.5 eV too high. So a change in the barrier for electrons between insulators was no better than predicting none.", "caveats": ["By our own rule, a cell is partly crystallised if its cations' strongest Bragg peak is over half a perfect crystal's. Glassy ones have 0.15 to 0.4 of it, and some lie between.", "The hybrid's gaps of these glasses can miss those of real films by about 2 eV either way. Silica's is 9.9 eV against a measured 8.9 (Afanas'ev and Stesmans, 2000), and MgO's barriers on GaN are 2.3 eV for holes and 0.1 for electrons, against a measured 1.2 and 2.8 (Supardan and colleagues, 2019)."], "quench_ps": 14.1, "partly_crystallised": false, "density_g_cm3": 5.591, "optical_permittivity_zz": 3.288, "gap_ev": {"r2scan": 4.281, "hse06": 5.428, "dielectric_dependent_pbe0": 6.722, "dielectric_dependent_pbe0_with_vibrations": 6.181}, "cations": {"Ge": {"anions_around": 4.167, "median_bond_angstrom": 1.754}, "Ta": {"anions_around": 5.611, "median_bond_angstrom": 1.945}}, "largest_force_left_ev_angstrom": 0.042, "structure_from_learned_potential": {"lattice_angstrom": [[11.691, 0.0, 0.0], [0.0, 11.691, 0.0], [0.0, 0.0, 11.691]], "sites_fractional": [["O", 0.2172, 0.4196, 0.2689], ["Ta", 0.1822, 0.7171, 0.1361], ["O", 0.3431, 0.836, 0.5757], ["O", 0.9111, 0.1967, 0.5645], ["Ta", 0.8212, 0.1826, 0.1593], ["O", 0.2589, 0.8414, 0.2072], ["O", 0.8874, 0.8151, 0.274], ["Ta", 0.4804, 0.7703, 0.6493], ["O", 0.943, 0.0291, 0.7796], ["O", 0.0363, 0.7794, 0.103], ["Ge", 0.0814, 0.1298, 0.0493], ["O", 0.7985, 0.0271, 0.2419], ["O", 0.2092, 0.7208, 0.9715], ["O", 0.2199, 0.6147, 0.7514], ["O", 0.3784, 0.5399, 0.612], ["Ge", 0.9117, 0.9543, 0.3151], ["Ge", 0.3942, 0.3106, 0.9674], ["Ta", 0.8964, 0.4605, 0.0289], ["O", 0.5149, 0.6994, 0.5067], ["Ta", 0.6452, 0.0411, 0.7092], ["O", 0.2969, 0.5955, 0.1469], ["O", 0.714, 0.2058, 0.0507], ["O", 0.1662, 0.0171, 0.0961], ["Ge", 0.4773, 0.5554, 0.4953], ["O", 0.0502, 0.9994, 0.2919], ["O", 0.8642, 0.9973, 0.4514], ["O", 0.2546, 0.1048, 0.7056], ["O", 0.6694, 0.1023, 0.5528], ["O", 0.1247, 0.2366, 0.141], ["O", 0.5719, 0.1295, 0.3164], ["O", 0.5691, 0.8972, 0.665], ["O", 0.9101, 0.5571, 0.8917], ["Ge", 0.6436, 0.5269, 0.684], ["O", 0.9355, 0.1059, 0.0736], ["O", 0.7052, 0.1874, 0.7812], ["O", 0.4946, 0.1061, 0.7214], ["O", 0.7614, 0.7659, 0.7953], ["O", 0.9013, 0.6076, 0.1068], ["O", 0.526, 0.5275, 0.1748], ["O", 0.1089, 0.1471, 0.9034], ["Ta", 0.8678, 0.7619, 0.1208], ["Ge", 0.6707, 0.5637, 0.1715], ["Ge", 0.0615, 0.6505, 0.4068], ["O", 0.1497, 0.5671, 0.4958], ["O", 0.1189, 0.6546, 0.2717], ["O", 0.3898, 0.1547, 0.504], ["Ta", 0.4257, 0.1777, 0.3488], ["O", 0.0699, 0.9982, 0.5733], ["Ta", 0.2084, 0.9873, 0.2527], ["Ta", 0.3758, 0.4743, 0.2196], ["O", 0.3667, 0.3558, 0.1038], ["O", 0.5913, 0.4736, 0.5507], ["O", 0.2432, 0.9748, 0.4141], ["O", 0.8505, 0.4062, 0.4783], ["O", 0.7237, 0.5328, 0.3112], ["O", 0.9767, 0.4826, 0.296], ["O", 0.9943, 0.6317, 0.6579], ["Ta", 0.6951, 0.0506, 0.4013], ["Ge", 0.8557, 0.5169, 0.3769], ["O", 0.7933, 0.9557, 0.6605], ["O", 0.3416, 0.176, 0.9256], ["O", 0.7827, 0.5731, 0.6724], ["Ge", 0.2393, 0.0906, 0.8565], ["O", 0.9146, 0.643, 0.4346], ["O", 0.648, 0.4206, 0.79], ["O", 0.6944, 0.981, 0.8522], ["O", 0.1582, 0.422, 0.6794], ["Ge", 0.899, 0.2722, 0.4325], ["O", 0.7317, 0.4707, 0.0699], ["O", 0.8952, 0.3241, 0.1537], ["O", 0.0514, 0.4437, 0.0745], ["O", 0.3234, 0.1057, 0.2482], ["O", 0.2494, 0.9433, 0.878], ["O", 0.1545, 0.8273, 0.6951], ["Ta", 0.6904, 0.2988, 0.8903], ["O", 0.3733, 0.3134, 0.6769], ["Ta", 0.8826, 0.6571, 0.7733], ["O", 0.5574, 0.6428, 0.724], ["Ta", 0.191, 0.8854, 0.5428], ["O", 0.6369, 0.9152, 0.3985], ["O", 0.842, 0.8712, 0.0032], ["O", 0.0257, 0.2682, 0.3542], ["O", 0.7948, 0.2142, 0.337], ["O", 0.5387, 0.2955, 0.9468], ["Ta", 0.9269, 0.0458, 0.6188], ["Ta", 0.8415, 0.9022, 0.8411], ["Ta", 0.2371, 0.7881, 0.8277], ["Ge", 0.123, 0.5676, 0.6426], ["O", 0.1019, 0.7886, 0.4571], ["Ge", 0.3804, 0.1666, 0.6526], ["O", 0.9677, 0.7936, 0.8214], ["O", 0.3884, 0.7709, 0.791], ["O", 0.3425, 0.4249, 0.8808], ["O", 0.4286, 0.3263, 0.3178], ["O", 0.844, 0.3455, 0.9206], ["Ta", 0.0754, 0.3689, 0.2253], ["O", 0.4039, 0.5378, 0.3708], ["Ta", 0.3097, 0.4513, 0.7263], ["O", 0.7101, 0.7059, 0.1409]]}, "structure_after_r2scan": {"lattice_angstrom": [[12.173, -0.374, -0.142], [-0.374, 11.552, 0.124], [-0.142, 0.124, 11.064]], "sites_fractional": [["O", 0.2303, 0.4076, 0.2754], ["Ta", 0.1655, 0.6759, 0.1394], ["O", 0.3204, 0.8324, 0.6321], ["O", 0.9215, 0.1913, 0.5657], ["Ta", 0.8423, 0.1863, 0.15], ["O", 0.2351, 0.8267, 0.1897], ["O", 0.8588, 0.809, 0.2623], ["Ta", 0.4723, 0.7877, 0.6733], ["O", 0.9338, 0.0404, 0.7917], ["O", 0.0223, 0.7344, 0.1198], ["Ge", 0.089, 0.1435, 0.0289], ["O", 0.8054, 0.0268, 0.2254], ["O", 0.1918, 0.7151, 0.9689], ["O", 0.2291, 0.6155, 0.7493], ["O", 0.3653, 0.5392, 0.5913], ["Ge", 0.9041, 0.945, 0.3097], ["Ge", 0.4176, 0.3094, 0.9526], ["Ta", 0.9069, 0.4814, 0.0363], ["O", 0.483, 0.7306, 0.5116], ["Ta", 0.6437, 0.0745, 0.7072], ["O", 0.2945, 0.5807, 0.133], ["O", 0.735, 0.2139, 0.0422], ["O", 0.1557, 0.0328, 0.0995], ["Ge", 0.4694, 0.5823, 0.4884], ["O", 0.0436, 0.9686, 0.2928], ["O", 0.8561, 0.9901, 0.449], ["O", 0.2722, 0.0713, 0.6916], ["O", 0.6681, 0.1141, 0.5378], ["O", 0.1219, 0.2714, 0.1027], ["O", 0.5785, 0.1265, 0.2923], ["O", 0.5502, 0.9286, 0.6821], ["O", 0.8865, 0.6309, 0.9522], ["Ge", 0.6428, 0.556, 0.6759], ["O", 0.9472, 0.123, 0.0529], ["O", 0.7111, 0.2155, 0.7821], ["O", 0.5071, 0.1493, 0.7112], ["O", 0.7483, 0.767, 0.8385], ["O", 0.8758, 0.5724, 0.1797], ["O", 0.5267, 0.508, 0.1417], ["O", 0.1338, 0.138, 0.8803], ["Ta", 0.8634, 0.7425, 0.1092], ["Ge", 0.6683, 0.5403, 0.1538], ["Ge", 0.0576, 0.6154, 0.424], ["O", 0.1037, 0.5225, 0.5399], ["O", 0.1504, 0.6435, 0.3073], ["O", 0.4046, 0.1298, 0.4875], ["Ta", 0.4365, 0.1661, 0.3273], ["O", 0.0581, 0.9856, 0.5757], ["Ta", 0.1988, 0.9651, 0.2513], ["Ta", 0.3814, 0.4669, 0.2045], ["O", 0.359, 0.3449, 0.0838], ["O", 0.5824, 0.5053, 0.5405], ["O", 0.2303, 0.95, 0.4225], ["O", 0.8513, 0.4024, 0.4611], ["O", 0.7125, 0.5065, 0.3039], ["O", 0.0062, 0.4792, 0.327], ["O", 0.9887, 0.5858, 0.7556], ["Ta", 0.6953, 0.0511, 0.3845], ["Ge", 0.8563, 0.517, 0.3453], ["O", 0.7729, 0.9751, 0.6657], ["O", 0.3622, 0.1776, 0.8976], ["O", 0.777, 0.6137, 0.652], ["Ge", 0.258, 0.0753, 0.853], ["O", 0.9148, 0.639, 0.4242], ["O", 0.6627, 0.4499, 0.7878], ["O", 0.6905, 0.0036, 0.8658], ["O", 0.1555, 0.4063, 0.738], ["Ge", 0.909, 0.2738, 0.4292], ["O", 0.7338, 0.4532, 0.0471], ["O", 0.9144, 0.3407, 0.1508], ["O", 0.0648, 0.5025, 0.0916], ["O", 0.327, 0.0777, 0.2442], ["O", 0.2843, 0.9363, 0.8989], ["O", 0.1377, 0.8369, 0.7376], ["Ta", 0.7041, 0.3313, 0.8983], ["O", 0.34, 0.3027, 0.6411], ["Ta", 0.8661, 0.6821, 0.7748], ["O", 0.5634, 0.6633, 0.725], ["Ta", 0.1749, 0.8769, 0.5696], ["O", 0.6368, 0.9119, 0.3893], ["O", 0.8672, 0.8777, 0.0061], ["O", 0.0283, 0.2566, 0.3444], ["O", 0.807, 0.2109, 0.3273], ["O", 0.5579, 0.3009, 0.9536], ["Ta", 0.9238, 0.0366, 0.6218], ["Ta", 0.8149, 0.9214, 0.8454], ["Ta", 0.2547, 0.7813, 0.8322], ["Ge", 0.1055, 0.5438, 0.6946], ["O", 0.1018, 0.7511, 0.5046], ["Ge", 0.3823, 0.1616, 0.6374], ["O", 0.9201, 0.8269, 0.7297], ["O", 0.4074, 0.7553, 0.8281], ["O", 0.3914, 0.4269, 0.8512], ["O", 0.4296, 0.32, 0.3058], ["O", 0.8652, 0.3824, 0.9068], ["Ta", 0.0881, 0.3758, 0.2277], ["O", 0.4222, 0.551, 0.3469], ["Ta", 0.307, 0.4413, 0.7117], ["O", 0.7106, 0.6834, 0.1083]]}, "run_times": ["r²SCAN and HSE06 on the channel's crystal in our DFT code (8 atoms): 8 s on 16 vCPUs (Intel Xeon).", "melt, quench and vibrations of the glass with PET-MAD, 6 runs (99 atoms): 1,919 to 2,270 s each on 4 vCPUs (AMD EPYC).", "r²SCAN relaxation of the glass in our DFT code, 6 runs (99 atoms): 188 to 647 s each on 16 vCPUs (AMD EPYC, Intel Xeon).", "levels of the glass in our DFT code, once with HSE06 and twice with dielectric-dependent PBE0, 6 runs (99 atoms): 262 to 554 s each on 16 vCPUs (AMD EPYC, Intel Xeon).", "melt and quench of the insulator on the channel with PET-MAD, 10 runs (279 atoms): 1,323 to 2,116 s each on 16 vCPUs (AMD EPYC).", "r²SCAN relaxation of the stack in our DFT code, 10 runs (375 atoms): 191 to 733 s each on 16 vCPUs (AMD EPYC, Intel Xeon)."]}